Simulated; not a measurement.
{"material": "amorphous SiO₂/largely crystalline HfO₂ with an oxide layer of 50% Sr and 50% V", "family": "dipole layers between amorphous silica and largely crystalline hafnia", "design": {"dopant": "V", "codopant": "Sr", "share": 50}, "added_cations_1e14_per_cm2": {"Sr": 3.63, "V": 3.63}, "method": "Learned potentials made this structure. NEP89 quenched the two films, and PET-MAD relaxed them, and then, with every mass set to 25 u, melted the middle of the stack at 5000 K, held it at 3200 K for 4.5 ps, cooled it to 1400 K in 9 ps and then to 100 K, and relaxed it. r²SCAN at 500 eV (PAW, Γ point, dipole correction) then relaxed it for up to 12 steps, towards 0.12 eV/Å. Atoms tagged 0 stayed where the potentials put them, and those tagged 2 moved as one body. The undoped stacks' and crystalline oxides' values were calculated beforehand in the DFT code, with the same PAW files. A threshold shift is the vacuum step of a blank, which is the same stack with a layer of HfO₂, less this stack's.", "check_against_measurements": "This method missed its check: for six elements, differences between mean shifts were 0.32 V off, where 0.25 was allowed and predicting no change gives 0.44. That supports a large change's direction, and not its size. The other quantities are unchecked. Measured with Sr alone, in other stacks: the most negative of five caps of unknown dose (Kirsch et al., Applied Physics Letters, 2008), whose shifts were 0.25 to 0.6 V in size (Sivasubramani et al., VLSI Symposium 2007). No measured shift was compared for V.", "limits": "There is no silicon channel, gate metal or fixed charge, and the layer was put at the interface by hand. The potentials have no explicit long-range electrostatics. PET-MAD's energies favour large dipoles more than r²SCAN's do, so it probably exaggerates differences between layers. The slab's free faces can set its gap. The melt's height is fixed by an assumed volume for each oxide, which the added thickness mostly repeats.", "note": "This is one small glass. Its step scatters from glass to glass by 0.6 to 1.2 V, depending on the layer, so only the mean of many is a prediction. A state's shares are as the DFT code divides it among the atoms, and another division would give other shares.", "zero_of_the_shifts": "The blank only adds HfO₂ to HfO₂, which should shift nothing, yet its vacuum step lies 0.26 ± 0.05 V from that of the stack with no layer, for an unknown cause. So the zero of these shifts is unsure by about that much, and those from the blank were mostly more negative than the measured ones.", "threshold_shift_of_all_cells_V": {"mean": -0.648, "standard_error": 0.08, "cells": 126, "mean_from_the_stack_with_no_layer": -0.387}, "r2SCAN": {"vacuum_step_hafnia_less_silica_eV": -0.855, "slab_gap_eV": 2.164, "highest_filled_state_shares": {"O": 0.95, "Si": 0.0, "Hf": 0.05, "V": 0.0, "Sr": 0.0}, "lowest_empty_state_shares": {"O": 0.24, "Si": 0.02, "Hf": 0.0, "V": 0.74, "Sr": 0.0}, "threshold_shift_V": -0.645, "largest_force_left_eV_per_angstrom": 0.442, "dopants": {"Sr": {"effective_coordination_number": 6.0, "oxygen_bond_angstrom": 2.588, "share_of_its_oxygens_on_Si": 0.26, "share_of_its_oxygens_on_Hf": 0.53}, "V": {"effective_coordination_number": 3.96, "oxygen_bond_angstrom": 1.72, "share_of_its_oxygens_on_Si": 0.38, "share_of_its_oxygens_on_Hf": 0.38}}, "Si_O_Si_bridges": 44, "oxygens_on_one_Si": 8, "O_O_bonds": 0}, "structure_from_the_learned_potentials": {"cell_angstrom": [10.5, 10.5, 29.0], "elements": "O Si O O O O Si O O O Si O O O Si O O Si O Si O Si O O O Si O Si Si O Si Si O O O O Si O O O O O Si O O O O O Si Si Si Si O O O O O O O O Si O O Si Si Si O O Si O Si O O Hf O Hf Hf Hf Hf O Hf O Hf Hf O O Hf O Hf O Hf O Hf O O Hf O O O Hf O Hf O O O O O O O O O O Hf O O O O O O O O O O O Hf Hf Hf O Hf O O Hf O O O O Hf O Hf O Hf O O O O O O O V V O V Sr O O O V O O Sr O O Sr Sr O O", "tags": "0101000010011010010001010111010000100011110111101101010110111110100100111122112212211212121122221111122122211221212221111222122111121211122221211111111111111111111111", "positions_angstrom": [[2.121, 7.28, 5.047], [6.861, 8.892, 9.647], [10.264, 1.556, 7.782], [9.637, 7.408, 17.755], [2.691, 8.242, 7.536], [8.355, 8.876, 6.601], [4.831, 10.38, 5.93], [0.05, 10.174, 5.821], [7.19, 1.775, 12.303], [6.27, 8.581, 8.169], [0.687, 0.964, 6.558], [3.729, 9.278, 11.593], [1.585, 2.636, 9.63], [10.127, 7.461, 5.418], [0.875, 7.656, 11.21], [0.096, 8.623, 7.834], [5.405, 4.219, 6.196], [4.74, 5.498, 9.978], [1.073, 3.748, 7.386], [0.381, 2.865, 8.541], [3.674, 9.359, 5.352], [9.735, 4.314, 10.724], [3.021, 3.514, 5.524], [8.371, 9.499, 9.822], [0.8, 4.905, 5.063], [8.954, 7.518, 13.006], [7.69, 6.524, 12.723], [2.806, 2.673, 13.666], [0.868, 6.426, 5.63], [6.036, 5.115, 10.93], [1.425, 3.586, 5.811], [3.498, 0.993, 8.153], [4.831, 1.484, 5.456], [4.603, 10.494, 7.523], [9.466, 0.832, 11.393], [6.742, 6.724, 6.439], [9.913, 8.779, 6.371], [4.023, 2.496, 7.755], [3.456, 0.616, 9.705], [3.481, 4.468, 10.193], [9.243, 1.588, 13.934], [8.657, 5.496, 10.548], [6.857, 8.356, 6.683], [4.22, 6.922, 10.582], [2.152, 7.372, 12.168], [9.644, 3.537, 9.309], [6.925, 7.488, 10.43], [1.055, 6.288, 7.249], [3.767, 7.701, 11.961], [7.298, 6.114, 11.173], [1.317, 7.613, 8.139], [9.309, 9.757, 11.127], [0.813, 2.128, 5.408], [0.315, 9.167, 10.985], [2.126, 0.716, 7.301], [2.395, 2.992, 12.132], [2.303, 3.804, 14.696], [6.137, 9.443, 5.687], [9.293, 3.379, 11.97], [1.299, 7.203, 9.705], [4.436, 10.49, 10.829], [0.82, 4.716, 10.934], [4.421, 7.329, 13.36], [5.452, 5.758, 6.81], [8.801, 1.9, 12.399], [3.242, 7.932, 6.018], [4.287, 6.706, 6.203], [5.861, 9.975, 10.283], [4.372, 2.923, 6.212], [5.309, 5.519, 8.416], [2.13, 3.722, 10.722], [10.22, 6.953, 12.147], [4.234, 2.099, 20.086], [7.599, 5.82, 18.534], [2.492, 3.498, 21.932], [4.242, 4.912, 22.418], [4.203, 6.009, 18.358], [9.511, 3.263, 19.816], [4.242, 10.159, 22.432], [5.996, 6.024, 22.138], [5.998, 8.528, 19.763], [9.491, 3.494, 21.936], [0.742, 4.909, 22.418], [2.502, 8.481, 19.825], [3.916, 0.611, 16.388], [2.492, 0.772, 22.136], [9.476, 8.606, 19.841], [4.241, 8.785, 23.903], [0.772, 0.656, 18.662], [7.738, 3.536, 23.891], [4.218, 0.671, 18.598], [9.654, 1.956, 18.244], [9.493, 2.243, 23.52], [2.491, 8.746, 21.948], [4.238, 3.54, 23.889], [0.743, 10.157, 22.432], [8.65, 9.013, 12.443], [6.0, 7.157, 18.147], [0.763, 2.138, 20.129], [0.799, 5.909, 18.598], [5.886, 1.933, 18.153], [7.744, 4.91, 22.421], [0.741, 6.344, 23.949], [7.712, 9.897, 20.256], [4.242, 1.101, 23.948], [5.989, 3.499, 21.934], [5.989, 8.747, 21.948], [0.802, 4.68, 20.269], [7.65, 4.651, 20.244], [0.742, 1.099, 23.95], [0.745, 3.538, 23.889], [5.983, 9.895, 18.266], [2.492, 7.49, 23.527], [4.208, 4.656, 20.163], [7.747, 6.343, 23.952], [9.492, 0.766, 22.14], [5.994, 0.772, 22.138], [9.502, 4.801, 18.44], [2.345, 4.572, 18.185], [9.332, 7.561, 14.599], [0.737, 9.886, 20.313], [9.493, 6.022, 22.134], [9.49, 8.743, 21.947], [4.242, 6.345, 23.947], [5.942, 3.247, 19.795], [7.74, 10.157, 22.434], [5.992, 2.247, 23.519], [0.366, 5.738, 16.211], [2.508, 3.283, 19.818], [7.739, 2.143, 19.932], [2.476, 1.935, 18.264], [2.493, 2.248, 23.517], [4.294, 9.899, 20.274], [2.491, 6.024, 22.133], [7.846, 7.357, 19.844], [0.631, 7.378, 19.977], [7.748, 0.689, 18.491], [7.742, 1.098, 23.953], [9.494, 7.49, 23.527], [0.742, 8.785, 23.903], [5.994, 7.493, 23.529], [4.26, 7.405, 19.946], [7.737, 8.784, 23.905], [4.226, 5.998, 16.355], [6.647, 2.489, 14.732], [7.897, 0.687, 16.421], [2.3, 1.172, 14.112], [1.073, 0.573, 16.481], [2.474, 0.147, 15.581], [5.714, 1.481, 13.267], [8.034, 5.891, 16.378], [9.46, 6.714, 16.186], [0.711, 3.152, 16.412], [2.646, 9.006, 15.259], [4.426, 2.676, 13.862], [5.96, 4.596, 18.228], [8.163, 1.96, 15.323], [4.694, 1.208, 11.85], [8.806, 3.254, 16.059], [5.122, 8.394, 15.557], [5.737, 0.044, 14.001], [9.492, 9.97, 18.403], [4.928, 3.475, 16.166], [2.479, 6.33, 14.686], [2.431, 7.125, 18.234], [2.511, 9.885, 18.429]]}, "structure_after_r2SCAN": {"cell_angstrom": [10.5, 10.5, 29.0], "elements": "O Si O O O O Si O O O Si O O O Si O O Si O Si O Si O O O Si O Si Si O Si Si O O O O Si O O O O O Si O O O O O Si Si Si Si O O O O O O O O Si O O Si Si Si O O Si O Si O O Hf O Hf Hf Hf Hf O Hf O Hf Hf O O Hf O Hf O Hf O Hf O O Hf O O O Hf O Hf O O O O O O O O O O Hf O O O O O O O O O O O Hf Hf Hf O Hf O O Hf O O O O Hf O Hf O Hf O O O O O O O V V O V Sr O O O V O O Sr O O Sr Sr O O", "tags": "0101000010011010010001010111010000100011110111101101010110111110100100111122112212211212121122221111122122211221212221111222122111121211122221211111111111111111111111", "positions_angstrom": [[2.121, 7.28, 5.047], [6.856, 8.986, 9.615], [10.264, 1.556, 7.782], [9.089, 7.826, 17.43], [2.691, 8.242, 7.536], [8.355, 8.876, 6.601], [4.831, 10.38, 5.93], [0.05, 10.174, 5.821], [7.171, 1.893, 12.01], [6.27, 8.581, 8.169], [0.687, 0.964, 6.558], [3.86, 9.398, 11.642], [1.564, 2.69, 9.648], [10.127, 7.461, 5.418], [0.888, 7.782, 11.171], [0.096, 8.623, 7.834], [5.405, 4.219, 6.196], [4.718, 5.592, 9.952], [1.073, 3.748, 7.386], [0.381, 2.865, 8.541], [3.674, 9.359, 5.352], [9.706, 4.415, 10.617], [3.021, 3.514, 5.524], [8.386, 9.546, 9.662], [0.8, 4.905, 5.063], [8.906, 7.681, 12.88], [7.696, 6.606, 12.659], [2.938, 3.221, 13.593], [0.868, 6.426, 5.63], [6.004, 5.209, 10.926], [1.425, 3.586, 5.811], [3.498, 0.993, 8.153], [4.831, 1.484, 5.456], [4.603, 10.494, 7.523], [9.459, 0.955, 11.138], [6.742, 6.724, 6.439], [9.913, 8.779, 6.371], [4.023, 2.496, 7.755], [3.452, 0.641, 9.706], [3.431, 4.605, 10.07], [9.184, 1.56, 13.694], [8.625, 5.602, 10.453], [6.857, 8.356, 6.683], [4.215, 7.025, 10.549], [2.172, 7.578, 12.125], [9.625, 3.598, 9.226], [6.894, 7.604, 10.44], [1.055, 6.288, 7.249], [3.814, 7.81, 11.945], [7.276, 6.206, 11.117], [1.317, 7.613, 8.139], [9.319, 9.867, 10.952], [0.813, 2.128, 5.408], [0.329, 9.278, 10.871], [2.126, 0.716, 7.301], [2.444, 3.233, 12.052], [2.488, 4.502, 14.445], [6.137, 9.443, 5.687], [9.293, 3.482, 11.868], [1.31, 7.241, 9.702], [4.487, 10.62, 10.836], [0.778, 4.845, 10.813], [4.45, 7.411, 13.34], [5.452, 5.758, 6.81], [8.778, 1.98, 12.182], [3.242, 7.932, 6.018], [4.287, 6.706, 6.203], [5.907, 10.123, 10.242], [4.372, 2.923, 6.212], [5.309, 5.519, 8.416], [2.099, 3.873, 10.638], [10.229, 7.104, 12.12], [4.027, 2.654, 19.892], [7.401, 6.384, 18.377], [2.277, 4.062, 21.732], [4.027, 5.476, 22.218], [4.016, 6.529, 18.204], [9.309, 3.799, 19.622], [4.027, 10.723, 22.231], [5.782, 6.588, 21.937], [5.791, 9.079, 19.58], [9.276, 4.058, 21.736], [0.527, 5.474, 22.218], [2.262, 8.998, 19.626], [3.769, 0.842, 16.287], [2.277, 1.336, 21.935], [9.235, 9.159, 19.674], [4.026, 9.349, 23.703], [0.539, 1.168, 18.476], [7.523, 4.101, 23.69], [4.044, 1.209, 18.415], [9.413, 2.468, 18.085], [9.278, 2.807, 23.319], [2.276, 9.31, 21.748], [4.024, 4.104, 23.688], [0.528, 10.722, 22.231], [8.611, 9.149, 12.258], [5.824, 7.695, 17.987], [0.567, 2.678, 19.923], [0.62, 6.382, 18.382], [5.744, 2.403, 18.04], [7.529, 5.474, 22.221], [0.527, 6.908, 23.748], [7.487, 10.477, 20.054], [4.028, 1.665, 23.748], [5.774, 4.064, 21.734], [5.775, 9.311, 21.748], [0.616, 5.222, 20.064], [7.409, 5.224, 20.049], [0.528, 1.664, 23.749], [0.53, 4.102, 23.688], [5.774, 10.374, 18.026], [2.278, 8.055, 23.327], [4.015, 5.204, 19.971], [7.533, 6.908, 23.751], [9.277, 1.331, 21.94], [5.779, 1.336, 21.937], [9.273, 5.352, 18.271], [2.183, 5.086, 17.99], [9.176, 7.822, 14.482], [0.512, 10.424, 20.127], [9.278, 6.586, 21.933], [9.275, 9.307, 21.746], [4.027, 6.909, 23.747], [5.743, 3.795, 19.582], [7.526, 10.721, 22.233], [5.778, 2.812, 23.318], [0.217, 6.163, 16.142], [2.319, 3.798, 19.625], [7.549, 2.715, 19.78], [2.277, 2.431, 18.062], [2.278, 2.812, 23.317], [4.106, 10.455, 20.073], [2.276, 6.588, 21.932], [7.627, 7.914, 19.718], [0.356, 7.926, 19.662], [7.548, 1.262, 18.315], [7.528, 1.663, 23.753], [9.279, 8.054, 23.327], [0.528, 9.349, 23.703], [5.779, 8.057, 23.328], [4.045, 7.954, 19.74], [7.523, 9.348, 23.704], [4.12, 6.699, 16.209], [6.929, 3.05, 14.283], [7.739, 1.261, 16.247], [2.264, 1.867, 14.237], [0.864, 0.975, 16.327], [2.296, 0.572, 15.475], [5.774, 1.858, 13.133], [7.71, 6.058, 16.121], [9.162, 6.916, 16.011], [1.022, 3.596, 16.152], [2.442, 9.485, 14.959], [4.561, 3.143, 13.713], [5.771, 5.122, 17.98], [8.295, 2.322, 15.045], [4.68, 1.384, 11.815], [9.195, 3.57, 15.586], [5.01, 9.088, 15.687], [5.832, 0.53, 14.042], [9.295, 10.455, 18.188], [5.56, 4.923, 15.364], [2.307, 6.946, 14.675], [2.227, 7.63, 18.038], [2.294, 10.394, 18.266]]}, "run_times": ["melt and quench of 2 cells with the learned potential PET-MAD, 64 runs (166 atoms): 2,007 to 5,670 s each on 4 vCPUs (AMD EPYC, Intel Xeon).", "r²SCAN relaxation, 128 runs (166 atoms): 115 to 1,144 s each on 16 vCPUs (AMD EPYC, Intel Xeon).", "HSE06 single point, 4 runs (166 atoms): 723 to 1,045 s each on 16 vCPUs (AMD EPYC, Intel Xeon)."]}